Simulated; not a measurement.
{"formula": "Sc4Cu2GaAl", "space_group": "R-3m", "property": "electric field gradients and quadrupole couplings", "method": {"name": "r²SCAN", "program": "dft", "known_error": "In our tests on 74 crystals, 83 quadrupole couplings of various elements lay typically 10% from the measured ones, and within 25% four times in five, though small ones can be far off."}, "notes": ["The gradients are for atoms at rest. Vzz is the tensor's principal value of largest size. A coupling is the size of eQVzz/h, for the isotope's tabulated quadrupole moment Q (Stone, IAEA, INDC(NDS)-0833, 2021). A site's number counts its element's sites in the structure's order."], "caution": "Some of these results are doubtful; see the notes after them.", "values": {"sites": {"Sc1": {"Vzz_1e21_V_per_m2": 0.02}, "Sc2": {"Vzz_1e21_V_per_m2": 0.1, "asymmetry": 0.0, "isotope": "45Sc", "quadrupole_coupling_size_MHz": 0.506, "highest_NQR_line_MHz": 0.108}, "Cu": {"Vzz_1e21_V_per_m2": 0.54, "asymmetry": 0.0, "Vzz_axis": "along c (towards a neighbouring Sc)", "isotope": "63Cu", "quadrupole_coupling_size_MHz": 2.89, "highest_NQR_line_MHz": 1.45}, "Ga": {"Vzz_1e21_V_per_m2": 0.82, "asymmetry": 0.0, "isotope": "69Ga", "quadrupole_coupling_size_MHz": 3.37, "highest_NQR_line_MHz": 1.68}, "Al": {"Vzz_1e21_V_per_m2": -0.28, "asymmetry": 0.0, "isotope": "27Al", "quadrupole_coupling_size_MHz": 0.99, "highest_NQR_line_MHz": 0.297}}}, "structure": {"cell": {"a": 4.675, "c": 23.051}, "sites": [["Sc", "6c", 0, 0, 0.1226], ["Sc", "6c", 0, 0, 0.3735], ["Cu", "6c", 0, 0, 0.2418], ["Ga", "3a", 0, 0, 0], ["Al", "3b", 0, 0, 0.5]], "relaxed_in": "r²SCAN", "starting_structure": "a calculated one from the Alexandria database"}, "ground_state": {"method": "r²SCAN", "program": "dft", "energy_above_hull_meV_per_atom": 28, "magnetic_order": "none"}, "notes_on_the_results": {"notes": ["By Löwdin's projections, Cu's d orbitals hold 9.69 electrons, and dxy + dx²−y² − (dxz + dyz)/2 − dz² is 0.00, with z along the axis of Vzz. These counts move charge from anions to cations, so they compare only between sites with like neighbours, and to about 0.03 electron. A positive imbalance makes Vzz more positive, but uneven p orbitals, which aren't counted, often outweigh it.", "At Sc1, Sc2, Ga and Al, a coarser mesh of k-points may change the gradient by up to a quarter, or by 0.04 × 10²¹ V/m² where it is small.", "At Sc1 the asymmetry comes out as 0.00, and 45Sc's coupling and highest NQR line as 0.11 and 0.023 MHz. Only Vzz is given as a value, and it shows only that the gradient is near zero, since in a metal so small a one may be mostly the k-mesh's noise."]}, "run_times": {"this_property": ["r²SCAN single point with electric field gradients (8 atoms, 2,916 k-points): 9 s on 16 vCPUs (AMD EPYC).", "r²SCAN single point with electric field gradients (8 atoms, 1,372 k-points): 21 s on 4 vCPUs (AMD EPYC).", "r²SCAN single point (8 atoms, 784 k-points): 21 s on 4 vCPUs (AMD EPYC).", "Together these used 5.2 vCPU-minutes."]}}